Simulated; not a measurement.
{"formula": "C26H20B2F8N8Pd", "space_group": "P-1", "property": "band gap", "method": {"name": "HSE06, without phonons or spin–orbit coupling, but for the values that name the coupling", "program": "dft", "known_error": ""}, "notes": ["If this gap lies between the filled and the empty d levels of Pd, excitations within that shell can absorb light far below it.", "Coordinates of k are in the reciprocal axes of the conventional cell."], "structure": {"cell": {"a": 7.621, "b": 9.403, "c": 9.839, "alpha": 88.3, "beta": 68.05, "gamma": 74.8}, "sites": [["Pd", "1a", 0, 0, 0], ["B", "2i", 0.322, 0.7385, 0.2109], ["C", "2i", 0.0295, 0.6836, 0.689], ["C", "2i", 0.0351, 0.8043, 0.7635], ["C", "2i", 0.0622, 0.4183, 0.2303], ["C", "2i", 0.1189, 0.9211, 0.6947], ["C", "2i", 0.132, 0.2744, 0.0102], ["C", "2i", 0.1466, 0.3953, 0.0783], ["C", "2i", 0.2035, 0.9582, 0.5537], ["C", "2i", 0.335, 0.1741, 0.458], ["C", "2i", 0.3415, 0.3131, 0.4972], ["C", "2i", 0.4125, 0.1184, 0.3121], ["C", "2i", 0.4254, 0.3979, 0.3864], ["C", "2i", 0.497, 0.2047, 0.203], ["C", "2i", 0.5029, 0.3445, 0.2396], ["N", "2i", 0.0412, 0.1772, 0.0874], ["N", "2i", 0.1168, 0.0286, 0.7854], ["N", "2i", 0.1939, 0.1281, 0.7113], ["N", "2i", 0.2472, 0.086, 0.5698], ["H", "2i", 0.0724, 0.5129, 0.2843], ["H", "2i", 0.0932, 0.673, 0.5699], ["H", "2i", 0.1945, 0.2542, 0.892], ["H", "2i", 0.2258, 0.4689, 0.0121], ["H", "2i", 0.2311, 0.9053, 0.4494], ["H", "2i", 0.2843, 0.3526, 0.6116], ["H", "2i", 0.408, 0.0103, 0.2815], ["H", "2i", 0.4289, 0.5076, 0.4136], ["H", "2i", 0.4361, 0.5874, 0.8461], ["H", "2i", 0.4434, 0.8371, 0.9113], ["F", "2i", 0.1616, 0.7384, 0.3436], ["F", "2i", 0.3224, 0.6466, 0.1028], ["F", "2i", 0.302, 0.8839, 0.1677], ["F", "2i", 0.4961, 0.6908, 0.2371]], "relaxed_in": "r²SCAN+rVV10", "starting_structure": "a measured one from the Crystallography Open Database"}, "values": {"band_gap_eV": 3.62, "gap_type": "indirect", "valence_top_at": "zone-boundary point k = (0.5, 0.5, 0)", "conduction_bottom_at": "zone-boundary point k = (0, 0.5, 0)", "least_direct_gap_eV": 3.69, "least_direct_gap_at": "zone-boundary point k = (0, 0.5, 0)", "band_gap_with_spin_orbit_eV": 3.61}, "ground_state": {"method": "r²SCAN+rVV10", "program": "dft", "energy_above_hull_meV_per_atom": 237, "band_gap_eV": 2.86, "magnetic_order": "none"}, "notes_on_the_results": {"notes": ["The gap with spin–orbit coupling is HSE06's, less the 0.01 eV that the coupling takes from the gap in r²SCAN on this structure."]}, "run_times": {"this_property": ["HSE06 single point with band energies (65 atoms, 18 k-points, bands at 7 k-points): 91 s on 32 vCPUs (Intel Xeon).", "r²SCAN single point, 2 runs (65 atoms): 26 s (18 k-points) and 56 s (75 k-points) on 16 vCPUs (Intel Xeon).", "r²SCAN single point with band energies, 2 runs (65 atoms, 18 k-points): 45 s (bands at 59 k-points) and 58 s (bands at 78 k-points) on 16 vCPUs (Intel Xeon).", "r²SCAN+SOC single point with band energies (65 atoms, 18 k-points, with a search for the band edges over many further k-points): 80 s on 16 vCPUs (Intel Xeon).", "Together these used 2.0 vCPU-hours.", "Of these, the runs added for a study of the band edges with spin–orbit coupling (methods run: r²SCAN, r²SCAN+SOC) used 71 vCPU-minutes.", "A calculation may also rest on runs that weren't added for it."]}}